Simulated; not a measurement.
{"material": "amorphous SiO₂/largely crystalline HfO₂ with an oxide layer of Sn", "family": "dipole layers between amorphous silica and largely crystalline hafnia", "design": {"dopant": "Sn", "codopant": null, "share": 50}, "added_cations_1e14_per_cm2": {"Sn": 7.26}, "method": "Learned potentials made this structure. NEP89 quenched the two films, and PET-MAD relaxed them, and then, with every mass set to 25 u, melted the middle of the stack at 5000 K, held it at 3200 K for 4.5 ps, cooled it to 1400 K in 9 ps and then to 100 K, and relaxed it. r²SCAN at 500 eV (PAW, Γ point, dipole correction) then relaxed it for up to 12 steps, towards 0.12 eV/Å. Atoms tagged 0 stayed where the potentials put them, and those tagged 2 moved as one body. The undoped stacks' and crystalline oxides' values were calculated beforehand in the DFT code, with the same PAW files. A threshold shift is the vacuum step of a blank, which is the same stack with a layer of HfO₂, less this stack's.", "check_against_measurements": "This method missed its check: for six elements, differences between mean shifts were 0.32 V off, where 0.25 was allowed and predicting no change gives 0.44. That supports a large change's direction, and not its size. The other quantities are unchecked. No measured shift was compared for Sn.", "limits": "There is no silicon channel, gate metal or fixed charge, and the layer was put at the interface by hand. The potentials have no explicit long-range electrostatics. PET-MAD's energies favour large dipoles more than r²SCAN's do, so it probably exaggerates differences between layers. The slab's free faces can set its gap. The melt's height is fixed by an assumed volume for each oxide, which the added thickness mostly repeats.", "note": "This is one small glass. Its step scatters from glass to glass by 0.6 to 1.2 V, depending on the layer, so only the mean of many is a prediction. A state's shares are as the DFT code divides it among the atoms, and another division would give other shares.", "zero_of_the_shifts": "The blank only adds HfO₂ to HfO₂, which should shift nothing, yet its vacuum step lies 0.26 ± 0.05 V from that of the stack with no layer, for an unknown cause. So the zero of these shifts is unsure by about that much, and those from the blank were mostly more negative than the measured ones. This layer's mean shift is negative from the blank and positive from the stack with no layer, so the calculation doesn't show which way it moves a threshold.", "threshold_shift_of_all_cells_V": {"mean": -0.005, "standard_error": 0.066, "cells": 121, "mean_from_the_stack_with_no_layer": 0.246}, "r2SCAN": {"vacuum_step_hafnia_less_silica_eV": -0.915, "slab_gap_eV": 1.922, "highest_filled_state_shares": {"O": 0.95, "Si": 0.01, "Hf": 0.02, "Sn": 0.02}, "lowest_empty_state_shares": {"O": 0.55, "Si": 0.01, "Hf": 0.03, "Sn": 0.41}, "threshold_shift_V": -0.644, "largest_force_left_eV_per_angstrom": 0.078, "dopants": {"Sn": {"effective_coordination_number": 4.76, "oxygen_bond_angstrom": 2.031, "share_of_its_oxygens_on_Si": 0.36, "share_of_its_oxygens_on_Hf": 0.54}}, "Si_O_Si_bridges": 42, "oxygens_on_one_Si": 12, "O_O_bonds": 0}, "structure_from_the_learned_potentials": {"cell_angstrom": [10.5, 10.5, 29.0], "elements": "O O Si O O O O Si Si O O Si O O O Si O O Si Si Si O O Si O O O Si O O Si Si O O O O O Si Si O O O Si Si O O Si O O Si O O O O O O O O O Si O Si Si O O O O Si Si O O Si O Hf O Hf O Hf Hf O O Hf Hf O O O O Hf O O O O O O O Hf O Hf O Hf O Hf O O Hf O O Hf O O O Hf O Hf O O O O O Hf O O O Hf O O O O Hf Hf O Hf Hf Hf O O O Hf O O O O O Hf O O O Sn O O O Sn O Sn Sn Sn O O O Sn O Sn O O O Sn O O", "tags": "011101000101001110010010000011001100010010101110111010100001101011110111112211121121222211222112111112122111222222221111121112121221121222211222111111111111111111111111", "positions_angstrom": [[2.293, 9.936, 7.023], [7.755, 0.69, 9.931], [4.781, 0.751, 13.3], [2.868, 5.697, 10.582], [10.026, 10.475, 7.228], [1.435, 4.38, 15.06], [7.614, 9.796, 5.919], [3.198, 8.731, 6.429], [0.568, 2.601, 8.496], [2.952, 3.202, 13.299], [9.346, 1.275, 5.131], [2.941, 2.435, 11.876], [1.461, 1.271, 8.504], [9.196, 4.045, 5.263], [4.456, 4.637, 14.755], [6.715, 6.613, 9.497], [5.813, 7.896, 9.818], [6.15, 9.936, 8.075], [1.002, 10.329, 7.923], [7.627, 4.642, 11.584], [3.392, 6.002, 7.305], [3.493, 7.612, 7.582], [9.026, 5.552, 11.523], [0.441, 7.893, 5.628], [5.853, 1.203, 6.113], [0.282, 7.858, 7.27], [1.754, 5.787, 7.371], [6.083, 5.442, 6.57], [8.274, 7.109, 9.554], [5.171, 0.16, 10.304], [0.398, 6.431, 8.08], [9.341, 2.633, 6.052], [6.554, 5.49, 10.671], [3.608, 3.237, 10.625], [2.081, 8.043, 5.356], [0.166, 2.857, 6.954], [4.703, 9.292, 5.947], [2.956, 4.353, 9.63], [6.062, 10.117, 6.459], [10.09, 9.16, 5.047], [6.653, 6.639, 14.261], [6.029, 2.026, 8.574], [2.981, 6.764, 11.806], [9.2, 10.286, 5.823], [0.894, 9.464, 9.371], [1.51, 3.79, 9.117], [0.392, 1.235, 12.331], [9.614, 5.577, 7.485], [9.384, 1.458, 11.817], [3.007, 3.829, 14.783], [9.743, 2.4, 9.372], [6.267, 6.156, 8.013], [4.05, 0.552, 14.701], [4.55, 5.86, 6.104], [1.385, 2.202, 11.486], [10.116, 6.56, 5.117], [7.469, 5.895, 5.797], [5.995, 3.833, 6.574], [8.076, 2.392, 7.032], [6.283, 0.571, 9.234], [3.623, 0.999, 12.164], [9.087, 5.544, 5.908], [8.653, 1.946, 10.46], [3.85, 4.76, 8.275], [10.049, 8.1, 11.306], [4.537, 7.335, 12.142], [5.743, 2.041, 13.279], [0.872, 9.002, 10.936], [6.465, 2.39, 7.056], [7.776, 3.244, 10.784], [0.306, 6.395, 9.66], [9.49, 6.773, 10.566], [6.312, 1.938, 19.831], [7.997, 0.694, 19.792], [4.628, 0.542, 21.943], [8.12, 1.804, 23.522], [9.557, 5.128, 15.337], [1.064, 5.881, 19.796], [4.688, 0.637, 19.784], [6.366, 2.955, 23.951], [3.949, 1.99, 18.464], [0.669, 6.07, 16.402], [9.867, 4.39, 22.42], [9.747, 9.783, 20.286], [4.628, 5.792, 21.938], [9.874, 0.514, 23.896], [1.117, 0.548, 21.939], [4.622, 7.052, 23.519], [10.187, 2.286, 16.683], [6.642, 7.454, 16.863], [9.876, 8.205, 23.949], [8.124, 8.52, 22.136], [4.625, 8.519, 22.131], [9.732, 1.786, 20.045], [9.971, 4.546, 20.287], [4.621, 1.804, 23.522], [6.621, 4.619, 20.224], [2.972, 3.856, 18.156], [7.693, 7.624, 19.301], [6.52, 3.583, 18.48], [4.329, 7.824, 18.644], [1.118, 1.805, 23.521], [0.354, 10.016, 18.107], [1.117, 3.272, 22.13], [1.12, 7.055, 23.516], [2.832, 10.312, 20.208], [2.224, 8.127, 11.292], [9.604, 8.414, 18.643], [6.377, 0.514, 23.894], [4.62, 3.266, 22.127], [2.87, 5.762, 23.881], [9.873, 9.642, 22.423], [8.116, 5.798, 21.939], [2.869, 4.385, 22.417], [8.118, 3.271, 22.132], [1.112, 5.795, 21.936], [6.337, 9.842, 20.248], [4.153, 7.984, 15.512], [8.373, 2.305, 14.766], [4.245, 1.016, 16.582], [2.65, 4.644, 20.038], [2.871, 8.202, 23.947], [1.392, 2.328, 18.848], [6.146, 8.535, 18.355], [9.938, 7.072, 20.098], [6.371, 5.763, 23.895], [9.395, 7.07, 17.005], [6.371, 8.204, 23.953], [0.982, 0.6, 19.776], [6.376, 9.638, 22.425], [8.129, 0.547, 21.941], [9.95, 3.16, 18.578], [8.235, 5.825, 19.91], [6.369, 4.389, 22.422], [8.119, 2.084, 18.145], [9.868, 2.956, 23.949], [2.871, 0.513, 23.89], [8.122, 7.052, 23.523], [2.87, 2.954, 23.947], [5.181, 10.316, 17.942], [6.244, 1.659, 16.181], [1.123, 8.522, 22.125], [9.867, 5.764, 23.891], [2.874, 9.638, 22.422], [3.197, 2.841, 16.106], [2.776, 6.219, 13.307], [7.285, 4.361, 13.112], [10.201, 3.206, 14.916], [6.902, 4.34, 16.217], [1.255, 7.388, 18.366], [2.702, 10.078, 16.827], [8.298, 1.024, 16.418], [8.337, 4.629, 18.292], [3.072, 7.762, 17.147], [6.539, 3.238, 14.595], [4.669, 6.614, 14.243], [0.519, 1.667, 13.9], [0.834, 10.205, 12.026], [2.697, 5.74, 16.9], [7.743, 6.159, 15.894], [8.051, 9.975, 18.044], [0.853, 9.89, 16.168], [5.569, 9.854, 12.978], [1.303, 7.955, 15.811], [9.528, 10.165, 15.543], [5.262, 8.989, 11.286], [4.822, 4.409, 18.098], [0.71, 4.753, 18.026]]}, "structure_after_r2SCAN": {"cell_angstrom": [10.5, 10.5, 29.0], "elements": "O O Si O O O O Si Si O O Si O O O Si O O Si Si Si O O Si O O O Si O O Si Si O O O O O Si Si O O O Si Si O O Si O O Si O O O O O O O O O Si O Si Si O O O O Si Si O O Si O Hf O Hf O Hf Hf O O Hf Hf O O O O Hf O O O O O O O Hf O Hf O Hf O Hf O O Hf O O Hf O O O Hf O Hf O O O O O Hf O O O Hf O O O O Hf Hf O Hf Hf Hf O O O Hf O O O O O Hf O O O Sn O O O Sn O Sn Sn Sn O O O Sn O Sn O O O Sn O O", "tags": "011101000101001110010010000011001100010010101110111010100001101011110111112211121121222211222112111112122111222222221111121112121221121222211222111111111111111111111111", "positions_angstrom": [[2.293, 9.936, 7.023], [7.735, 0.688, 9.92], [4.656, 0.782, 13.172], [2.841, 5.709, 10.534], [10.026, 10.475, 7.228], [1.18, 4.476, 14.8], [7.614, 9.796, 5.919], [3.198, 8.731, 6.429], [0.568, 2.601, 8.496], [2.797, 3.213, 13.153], [9.346, 1.275, 5.131], [2.826, 2.4, 11.764], [1.461, 1.271, 8.504], [9.196, 4.045, 5.263], [4.265, 4.664, 14.599], [6.692, 6.644, 9.48], [5.809, 7.933, 9.813], [6.15, 9.936, 8.075], [1.002, 10.329, 7.923], [7.558, 4.659, 11.515], [3.392, 6.002, 7.305], [3.493, 7.612, 7.582], [8.976, 5.542, 11.474], [0.441, 7.893, 5.628], [5.853, 1.203, 6.113], [0.282, 7.858, 7.27], [1.754, 5.787, 7.371], [6.083, 5.442, 6.57], [8.25, 7.118, 9.514], [5.133, 0.159, 10.276], [0.398, 6.431, 8.08], [9.341, 2.633, 6.052], [6.49, 5.517, 10.627], [3.544, 3.206, 10.552], [2.081, 8.043, 5.356], [0.166, 2.857, 6.954], [4.703, 9.292, 5.947], [2.925, 4.362, 9.6], [6.062, 10.117, 6.459], [10.09, 9.16, 5.047], [6.462, 6.706, 14.15], [6.029, 2.026, 8.574], [2.884, 6.788, 11.748], [9.2, 10.286, 5.823], [0.835, 9.482, 9.363], [1.471, 3.818, 9.097], [0.288, 1.227, 12.307], [9.614, 5.577, 7.485], [9.286, 1.502, 11.813], [2.766, 3.925, 14.591], [9.732, 2.389, 9.357], [6.267, 6.156, 8.013], [3.854, 0.608, 14.529], [4.55, 5.86, 6.104], [1.264, 2.161, 11.406], [10.116, 6.56, 5.117], [7.469, 5.895, 5.797], [5.995, 3.833, 6.574], [8.076, 2.392, 7.032], [6.267, 0.571, 9.23], [3.495, 0.957, 12.026], [9.087, 5.544, 5.908], [8.609, 1.967, 10.422], [3.85, 4.76, 8.275], [9.956, 8.111, 11.288], [4.415, 7.385, 12.104], [5.551, 2.115, 13.102], [0.778, 9.012, 10.92], [6.465, 2.39, 7.056], [7.727, 3.273, 10.701], [0.282, 6.407, 9.658], [9.447, 6.773, 10.539], [5.989, 2.073, 19.565], [7.668, 0.851, 19.563], [4.296, 0.707, 21.696], [7.788, 1.969, 23.275], [9.311, 5.182, 15.18], [0.755, 6.036, 19.56], [4.359, 0.762, 19.557], [6.034, 3.12, 23.704], [3.593, 2.105, 18.272], [0.412, 6.198, 16.135], [9.534, 4.554, 22.173], [9.424, 9.935, 20.03], [4.295, 5.957, 21.691], [9.54, 0.678, 23.649], [0.784, 0.712, 21.692], [4.29, 7.216, 23.272], [9.937, 2.349, 16.511], [6.284, 7.412, 16.748], [9.543, 8.37, 23.702], [7.791, 8.685, 21.889], [4.292, 8.684, 21.884], [9.406, 1.936, 19.815], [9.652, 4.705, 20.04], [4.288, 1.969, 23.275], [6.315, 4.781, 19.961], [2.648, 3.97, 17.946], [7.401, 7.81, 19.083], [6.216, 3.734, 18.233], [3.984, 7.98, 18.446], [0.785, 1.969, 23.274], [0.04, 10.174, 17.841], [0.784, 3.436, 21.882], [0.787, 7.22, 23.269], [2.494, 10.442, 19.966], [2.115, 8.128, 11.234], [9.298, 8.571, 18.397], [6.044, 0.678, 23.647], [4.287, 3.431, 21.88], [2.537, 5.927, 23.634], [9.54, 9.806, 22.176], [7.783, 5.962, 21.692], [2.536, 4.55, 22.17], [7.785, 3.435, 21.884], [0.779, 5.96, 21.689], [6.018, 9.983, 20.006], [3.897, 8.133, 15.342], [8.132, 2.396, 14.608], [3.93, 1.137, 16.389], [2.334, 4.801, 19.804], [2.538, 8.367, 23.7], [1.072, 2.483, 18.653], [5.807, 8.643, 18.14], [9.635, 7.226, 19.837], [6.038, 5.927, 23.648], [9.121, 7.211, 16.756], [6.038, 8.368, 23.706], [0.657, 0.738, 19.532], [6.043, 9.802, 22.178], [7.796, 0.711, 21.694], [9.65, 3.315, 18.364], [7.924, 5.994, 19.669], [6.036, 4.554, 22.175], [7.829, 2.249, 17.914], [9.535, 3.121, 23.702], [2.538, 0.678, 23.643], [7.789, 7.217, 23.276], [2.536, 3.118, 23.7], [4.856, 10.429, 17.716], [5.949, 1.781, 15.991], [0.79, 8.686, 21.878], [9.534, 5.928, 23.644], [2.541, 9.802, 22.175], [2.874, 2.944, 15.917], [2.633, 6.239, 13.236], [7.169, 4.407, 13.027], [9.968, 3.263, 14.759], [6.618, 4.414, 16.065], [0.971, 7.531, 18.119], [2.374, 10.217, 16.581], [7.994, 1.115, 16.228], [8.05, 4.831, 18.031], [2.735, 7.936, 16.934], [6.277, 3.323, 14.445], [4.489, 6.674, 14.227], [0.395, 1.656, 13.882], [0.715, 10.192, 12.033], [2.427, 5.895, 16.607], [7.52, 6.212, 15.802], [7.717, 10.121, 17.795], [0.53, 10.06, 15.885], [5.538, 9.922, 12.939], [0.991, 8.114, 15.558], [9.174, 10.243, 15.331], [5.222, 9.001, 11.28], [4.496, 4.505, 17.856], [0.436, 4.898, 17.784]]}, "run_times": ["melt and quench of 2 cells with the learned potential PET-MAD, 64 runs (168 atoms): 2,210 to 6,397 s each on 4 vCPUs (AMD EPYC, Intel Xeon).", "r²SCAN relaxation, 126 runs (168 atoms): 108 to 1,826 s each on 16 vCPUs (AMD EPYC, Intel Xeon).", "HSE06 single point, 4 runs (168 atoms): 455 to 894 s each on 16 vCPUs (AMD EPYC, Intel Xeon)."]}